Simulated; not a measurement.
{"formula": "Sr3IrIn3Ge2", "space_group": "P-62m", "property": "band gap", "method": {"name": "HSE06, without phonons or spin–orbit coupling", "program": "dft", "known_error": "In our tests HSE06 closed several narrow gaps, of up to 0.3 eV, and an optical one of 0.75 eV. A zero can also be false where the real crystal has a lower symmetry."}, "structure": {"cell": {"a": 7.509, "c": 4.622}, "sites": [["Sr", "3f", 0.4141, 0, 0], ["Ir", "1a", 0, 0, 0], ["In", "3g", 0.7649, 0, 0.5], ["Ge", "2d", "1/3", "2/3", 0.5]], "relaxed_in": "r²SCAN", "starting_structure": "a calculated one from the Alexandria database"}, "values": {"band_gap_eV": 0.0, "band_gap_with_spin_orbit_eV": null}, "ground_state": {"method": "r²SCAN", "program": "dft", "energy_above_hull_meV_per_atom": 94, "band_gap_eV": 0.0, "band_gap_with_spin_orbit_eV": 0.0, "magnetic_order": "none"}, "notes_on_the_results": {"notes": ["HSE06 with spin–orbit coupling wasn't run, since so plain a metal would have no gap with it either."]}, "run_times": {"this_property": ["HSE06 single point with band energies (9 atoms, 96 k-points, bands at 6 k-points): 35 s on 16 vCPUs (AMD EPYC)."]}}